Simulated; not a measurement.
{"formula": "KMg6(P3O10)(P2O7)2", "space_group": "P2_1/m", "property": "band gap", "method": {"name": "HSE06, without phonons or spin–orbit coupling, but for the values that name the coupling", "program": "dft"}, "notes": ["Coordinates of k are in the reciprocal axes of the conventional cell."], "values": {"band_gap_eV": 7.33, "gap_type": "indirect", "valence_top_at": "zone-boundary point k = (0, 0, 0.5)", "conduction_bottom_at": "Γ", "least_direct_gap_eV": 7.41, "least_direct_gap_at": "Γ", "band_gap_with_spin_orbit_eV": 7.33}, "structure": {"cell": {"a": 5.273, "b": 26.399, "c": 6.376, "beta": 107.36}, "sites": [["K", "2e", 0.2442, 0.25, 0.1244], ["Mg", "4f", 0.2881, 0.5503, 0.8106], ["Mg", "4f", 0.3089, 0.0963, 0.4062], ["Mg", "4f", 0.361, 0.6832, 0.2353], ["P", "2e", 0.0626, 0.25, 0.5901], ["P", "4f", 0.2019, 0.1093, 0.8706], ["P", "4f", 0.1986, 0.5251, 0.2969], ["P", "4f", 0.2315, 0.6675, 0.7028], ["O", "2e", 0.3539, 0.25, 0.7133], ["O", "2e", 0.864, 0.25, 0.7183], ["O", "4f", 0.0081, 0.6477, 0.1332], ["O", "4f", 0.0186, 0.2032, 0.4318], ["O", "4f", 0.073, 0.0566, 0.7707], ["O", "4f", 0.086, 0.6183, 0.709], ["O", "4f", 0.0962, 0.0276, 0.3261], ["O", "4f", 0.3312, 0.5274, 0.1175], ["O", "4f", 0.3461, 0.6935, 0.9198], ["O", "4f", 0.3698, 0.124, 0.7211], ["O", "4f", 0.3677, 0.5481, 0.5134], ["O", "4f", 0.3744, 0.0954, 0.1019], ["O", "4f", 0.4231, 0.6662, 0.5652]], "relaxed_in": "r²SCAN", "starting_structure": "a calculated one from the Materials Project"}, "ground_state": {"method": "r²SCAN", "program": "dft", "energy_above_hull_meV_per_atom": 0, "band_gap_eV": 6.18, "magnetic_order": "none"}, "notes_on_the_results": {"notes": ["Spin–orbit coupling doesn't change the gap in r²SCAN on this structure, and so is taken not to change HSE06's."], "on_the_method": {"known_error": "In our tests on 19 crystals other than halides to which it gave over 6 eV, HSE06 missed the measured gap, mostly an edge of absorption, by 0.65 eV on average, and was usually too narrow."}}, "run_times": {"this_property": ["HSE06 single point with band energies (76 atoms, 10 k-points, bands at 6 k-points): 1.7 min on 32 vCPUs (Intel Xeon).", "r²SCAN+SOC single point with band energies (76 atoms, 20 k-points, with a search for the band edges over many further k-points): 54 s on 16 vCPUs (AMD EPYC).", "Together these used 68 vCPU-minutes.", "Of these, the runs added for a study of the band edges with spin–orbit coupling (methods run: r²SCAN+SOC) used 14 vCPU-minutes.", "A calculation may also rest on runs that weren't added for it."]}}